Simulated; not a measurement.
{"formula": "Nb3Br8", "space_group": "R-3m", "property": "the optical frequencies, with the atoms that move in each", "method": {"name": "lattice dynamics at Γ, starting from the crystal as relaxed in HSEsol", "program": "our DFT code", "as_run": ["Our DFT code calculated the vibrations at Γ by perturbation theory in HSEsol, for the relaxed crystal, in its magnetic order. The force constants come from a coarser k-mesh than usual, on which soft polar vibrations come out too soft."], "in_general": "The harmonic frequencies at the zone centre of the primitive cell are calculated in the ground state's own method and magnetic order, for a metal or an insulator. They leave out the longitudinal shift, anharmonicity and the rest of the zone, so they can't show that a crystal is stable. Against 15 or more crystals' measurements, r²SCAN's and HSE06's highest frequency was typically 2 or 3% off, more if soft. Our DFT code gives the force constants, or VASP the forces on displaced atoms, from which our own scripts take them. The scripts impose the crystal's symmetry and the acoustic sum rule, and find the modes."}, "notes": ["Our DFT code calculated the vibrations at Γ by perturbation theory in HSEsol, for the relaxed crystal, in its magnetic order. The force constants come from a coarser k-mesh than usual, on which soft polar vibrations come out too soft."], "caution": "Some of these results are doubtful; see the notes after them.", "structure": {"cell": {"a": 7.017, "c": 40.604}, "sites": [["Nb", "18h", 0.1343, 0.8657, 0.415], ["Br", "6c", 0, 0, 0.2177], ["Br", "6c", 0, 0, 0.367], ["Br", "18h", 0.1639, 0.8361, 0.9532], ["Br", "18h", 0.1655, 0.8345, 0.5421]], "relaxed_in": "HSEsol", "starting_structure": "a measured one from the Crystallography Open Database"}, "values": {"lowest_optical_vibration_at_Γ_in_cm⁻¹": null, "highest_vibration_at_Γ_without_the_longitudinal_shift_in_cm⁻¹": null}, "notes_on_the_results": {"notes": ["This tool's values are printed only as calculated, and are too unsure to count as results. It has a soft vibration that may be polar, which may need a finer k-mesh than is used for a cell of this size.", "Optical vibrations at Γ in cm⁻¹, each with the element that has the largest share of its kinetic energy: 11 (×2, 69% Br), 22 (69% Br), 67 (×2, 99% Br), 67 (×2, 99% Br), 82 (×2, 91% Br), 84 (×2, 90% Br), 90 (73% Br), 91 (73% Br), 119 (97% Br), 119 (×2, 84% Br), 120 (97% Br), 120 (×2, 84% Br), 122 (100% Br), 124 (100% Br), 136 (×2, 89% Br), 137 (×2, 90% Br), 143 (94% Br), 143 (93% Br), 145 (100% Br), 145 (100% Br), 148 (×2, 95% Br), 148 (×2, 94% Br), 164 (×2, 89% Br), 164 (×2, 89% Br), 174 (96% Br), 174 (97% Br), 177 (×2, 96% Br), 178 (×2, 96% Br), 205 (90% Br), 206 (90% Br), 212 (×2, 61% Nb), 212 (×2, 61% Nb), 227 (73% Nb), 227 (72% Nb), 261 (×2, 79% Nb), 262 (×2, 79% Nb), 291 (82% Nb), 292 (×2, 71% Nb), 292 (84% Nb), 293 (×2, 71% Nb), 317 (64% Nb), 320 (62% Nb). In a polar crystal these are the transverse frequencies.", "The lowest frequency is too near zero to tell whether the crystal would distort, since for such a vibration a real one under 20 cm⁻¹ can't be told from an imaginary one.", "Each element's frequency in cm⁻¹, if one of its atoms moved in every primitive cell, all in step, with the other atoms held, as a root mean square over sites and directions: Nb 232 and Br 151. The root mean square of all the frequencies at Γ, with the three acoustic ones as zero, is 177 cm⁻¹."]}, "run_times": {"this_calculation": ["Our DFT code, HSEsol DFPT Γ-point phonons with their ground state (22 atoms, 16 k-points, spin-polarised): 7.1 h on 32 vCPUs (Intel Xeon)."]}}